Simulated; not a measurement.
{"series": "A molecule breaks one of a surface atom's bonds (the etchant: H₂O; the surface: β-Si₃N₄(10-10) with 4.5 NH₂ and 4.5 NH per nm²; the site: 1; the bond: to *N (a back bond); the atom's end groups: (OH); the atom's bonds to the solid: 3)", "what_changes": "the proton's relay", "about": "These values are gathered from the members' own records, and the series may have further members that aren't given here. A pair of members is compared in the methods that have both. The methods disagree on it if two put it in opposite orders, each by more than any stated margin, and it's otherwise too close to tell if one is within that margin. Signs are counted likewise. A percentage is null where the mean size is within the margin. Agreement between methods doesn't show that they're right.", "quantities": [{"quantity": "the barrier from the lowest earlier minimum on the surface to the saddle, in eV"}, {"quantity": "the largest rise on the whole way from the reactants to the products, any desorption included, in eV"}, {"quantity": "the saddle's energy from the gas, in eV"}, {"quantity": "the adsorption energy, in eV", "methods_and_checks": ["Plane-wave PAW DFT on slabs in VASP 6.6.1, with no zero-point terms. A learned potential proposed the structures, r²SCAN+rVV10 converged them, and any other method is a single point on those. Where 17 saddles from the same search were set against experiments, mostly for small molecules on silicon and metals, r²SCAN+rVV10's energy from the gas was off by 0.38 eV on average (70% of their mean size), and too low in 16. Against seven measured activation energies of eliminations from silanes, halodisilanes and germanes in the gas, r²SCAN+rVV10 with zero-point terms was off by 0.18 eV on average (8%), and missed our mark on the changes between like reactions (0.28 eV off, or about 100% of their mean size). On those molecules ωB97M-V (7%) and CCSD(T) (5%) met our marks. The highest step of one atom's removal didn't predict the measured activation energies of eight whole etches of Si and SiO₂, and missed our mark. Three of those, all by halogens or their atoms, had a stage for which no path to a stable product was found, and the other five were off by 0.8 eV on average (about 80%). These checks, and any counts of repeated searches, are from calculations in our DFT code, another code. The quickest 26 of 28 steps that were searched afresh in both codes had the same sort of outcome, though in one a search found only a part of the path. Their r²SCAN+rVV10 barriers and other energies differed by a mean 0.018 eV (under 2%), and by at most 0.05 eV but for two reaction energies (0.13 and 0.28 eV), whose searches probably found different products. The other 2 weren't compared. RPBE has no dispersion term, so can put a state that dispersion binds, as it does a large adsorbed molecule, far too high. The methods' agreement is therefore also counted without it. A value “on a cluster” is a hybrid's on the slab, corrected to the named method on a cluster that is cut from it, and so isn't independent of that hybrid's."], "members": [{"member": "H₂O", "r²SCAN+rVV10": -1.31, "CCSD(T) on a cluster": -1.19, "HSE06-D3(BJ)": -1.24, "rev-vdW-DF2": -1.23, "RPBE": -0.49, "ωB97M-V on a cluster": -1.23}, {"member": "a group of the surface", "r²SCAN+rVV10": -0.62, "CCSD(T) on a cluster": -0.58, "HSE06-D3(BJ)": -0.6, "rev-vdW-DF2": -0.59, "RPBE": -0.21, "ωB97M-V on a cluster": -0.59}, {"member": "none", "r²SCAN+rVV10": -0.62, "CCSD(T) on a cluster": -0.59, "HSE06-D3(BJ)": -0.6, "rev-vdW-DF2": -0.59, "RPBE": -0.2, "ωB97M-V on a cluster": -0.6}], "agreement": {"margin": 0.03, "all methods but CCSD(T) on a cluster and RPBE and ωB97M-V on a cluster": {"on_each_member's_sign": {"agree": 3, "disagree": 0}, "on_each_pair's_order": {"agree": 2, "disagree": 0, "too_close_to_tell": 1}}, "all methods": {"on_each_member's_sign": {"agree": 3, "disagree": 0}, "on_each_pair's_order": {"agree": 2, "disagree": 0, "too_close_to_tell": 1}}, "HSE06-D3(BJ) against r²SCAN+rVV10": {"on_each_member's_sign": {"agree": 3, "disagree": 0}, "on_each_pair's_order": {"agree": 2, "disagree": 0, "too_close_to_tell": 1}, "mean_difference": 0.0367, "mean_absolute_difference_as_percent_of_the_mean_size": 4.3, "mean_absolute_difference_in_changes_between_members_as_percent_of_their_mean_size": 7.2}, "rev-vdW-DF2 against r²SCAN+rVV10": {"on_each_member's_sign": {"agree": 3, "disagree": 0}, "on_each_pair's_order": {"agree": 2, "disagree": 0, "too_close_to_tell": 1}, "mean_difference": 0.0467, "mean_absolute_difference_as_percent_of_the_mean_size": 5.5, "mean_absolute_difference_in_changes_between_members_as_percent_of_their_mean_size": 7.2}, "CCSD(T) on a cluster against r²SCAN+rVV10": {"on_each_member's_sign": {"agree": 3, "disagree": 0}, "on_each_pair's_order": {"agree": 2, "disagree": 0, "too_close_to_tell": 1}, "mean_difference": 0.0633, "mean_absolute_difference_as_percent_of_the_mean_size": 7.5, "mean_absolute_difference_in_changes_between_members_as_percent_of_their_mean_size": 13.0}, "RPBE against r²SCAN+rVV10": {"on_each_member's_sign": {"agree": 3, "disagree": 0}, "on_each_pair's_order": {"agree": 2, "disagree": 0, "too_close_to_tell": 1}, "mean_difference": 0.55, "mean_absolute_difference_as_percent_of_the_mean_size": 64.7, "mean_absolute_difference_in_changes_between_members_as_percent_of_their_mean_size": 59.4}, "ωB97M-V on a cluster against r²SCAN+rVV10": {"on_each_member's_sign": {"agree": 3, "disagree": 0}, "on_each_pair's_order": {"agree": 2, "disagree": 0, "too_close_to_tell": 1}, "mean_difference": 0.0433, "mean_absolute_difference_as_percent_of_the_mean_size": 5.1, "mean_absolute_difference_in_changes_between_members_as_percent_of_their_mean_size": 8.7}}}, {"quantity": "the reaction energy, in eV", "methods_and_checks": ["Plane-wave PAW DFT on slabs in VASP 6.6.1, with no zero-point terms. A learned potential proposed the structures, r²SCAN+rVV10 converged them, and any other method is a single point on those. Where 17 saddles from the same search were set against experiments, mostly for small molecules on silicon and metals, r²SCAN+rVV10's energy from the gas was off by 0.38 eV on average (70% of their mean size), and too low in 16. Against seven measured activation energies of eliminations from silanes, halodisilanes and germanes in the gas, r²SCAN+rVV10 with zero-point terms was off by 0.18 eV on average (8%), and missed our mark on the changes between like reactions (0.28 eV off, or about 100% of their mean size). On those molecules ωB97M-V (7%) and CCSD(T) (5%) met our marks. The highest step of one atom's removal didn't predict the measured activation energies of eight whole etches of Si and SiO₂, and missed our mark. Three of those, all by halogens or their atoms, had a stage for which no path to a stable product was found, and the other five were off by 0.8 eV on average (about 80%). These checks, and any counts of repeated searches, are from calculations in our DFT code, another code. The quickest 26 of 28 steps that were searched afresh in both codes had the same sort of outcome, though in one a search found only a part of the path. Their r²SCAN+rVV10 barriers and other energies differed by a mean 0.018 eV (under 2%), and by at most 0.05 eV but for two reaction energies (0.13 and 0.28 eV), whose searches probably found different products. The other 2 weren't compared. RPBE has no dispersion term, so can put a state that dispersion binds, as it does a large adsorbed molecule, far too high. The methods' agreement is therefore also counted without it. A value “on a cluster” is a hybrid's on the slab, corrected to the named method on a cluster that is cut from it, and so isn't independent of that hybrid's. A relay comes back unchanged, so it can't change this energy. Any differences here only show which forms of the surface and the product each case's search found."], "members": [{"member": "H₂O", "note": "It's to the lowest product found. The path's own is +0.21 eV in r²SCAN+rVV10.", "r²SCAN+rVV10": -0.42, "HSE06-D3(BJ)": -0.27, "rev-vdW-DF2": -0.38, "RPBE": 0.09}, {"member": "a group of the surface", "note": "It's to the lowest product found. The path's own is -0.30 eV in r²SCAN+rVV10.", "r²SCAN+rVV10": -0.42, "HSE06-D3(BJ)": -0.27, "rev-vdW-DF2": -0.38, "RPBE": 0.08}, {"member": "none", "note": "Its path reached no stable product."}], "agreement": {"margin": 0.03, "all methods but RPBE": {"on_each_member's_sign": {"agree": 2, "disagree": 0}, "on_each_pair's_order": {"agree": 0, "disagree": 0, "too_close_to_tell": 1}}, "all methods": {"on_each_member's_sign": {"agree": 0, "disagree": 2}, "on_each_pair's_order": {"agree": 0, "disagree": 0, "too_close_to_tell": 1}}, "HSE06-D3(BJ) against r²SCAN+rVV10": {"on_each_member's_sign": {"agree": 2, "disagree": 0}, "on_each_pair's_order": {"agree": 0, "disagree": 0, "too_close_to_tell": 1}, "mean_difference": 0.15, "mean_absolute_difference_as_percent_of_the_mean_size": 35.7, "mean_absolute_difference_in_changes_between_members_as_percent_of_their_mean_size": null}, "rev-vdW-DF2 against r²SCAN+rVV10": {"on_each_member's_sign": {"agree": 2, "disagree": 0}, "on_each_pair's_order": {"agree": 0, "disagree": 0, "too_close_to_tell": 1}, "mean_difference": 0.04, "mean_absolute_difference_as_percent_of_the_mean_size": 9.5, "mean_absolute_difference_in_changes_between_members_as_percent_of_their_mean_size": null}, "RPBE against r²SCAN+rVV10": {"on_each_member's_sign": {"agree": 0, "disagree": 2}, "on_each_pair's_order": {"agree": 0, "disagree": 0, "too_close_to_tell": 1}, "mean_difference": 0.505, "mean_absolute_difference_as_percent_of_the_mean_size": 120.2, "mean_absolute_difference_in_changes_between_members_as_percent_of_their_mean_size": null}}}]}